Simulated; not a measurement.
{"formula": "BiInO3", "space_group": "R-3", "property": "orbital make-up of the electronic states", "method": {"name": "r²SCAN, with Löwdin's projections of the states", "program": "our DFT code", "known_error": "In our tests on 61 crystals, our DFT code and VASP agreed within 0.05 eV on a centre and 1 point on a share nine times in ten, but another choice of orbitals often changes a share by 10 to 60% of itself, and typically moves a centre by 0.1 eV, or by 0.3 for an early metal's d and 0.7 for a metal's p."}, "notes": ["Our DFT code projects the states on free atoms' orbitals, made orthogonal by Löwdin's method, and our own script averages over energy, so counts and shares are approximate.", "A shell's centre is the mean energy of the middle 80% of its filled states, over all its element's atoms, and its marks are the means around their 10% and 90% points. Its count includes its share of the bonds, so a formally empty shell has one too.", "What a shell has below the lowest energy that is counted, as in the 2s bands of N, O and F, is left out, so its count can be short.", "Energies are from the valence-band top, and states are counted down to −12 eV, or −17 for Bi 6s and In 5s. A shell may have gaps between its marks, so its centre is a mean and needn't be a level. Weight in a distant band can pull a mark far out, and the centre too.", "The shares of the highest filled and the lowest empty state are means over any states that are degenerate with them. Those within 0.3 eV can differ, since a flatter band nearby can outweigh that state.", "The rest of the states lies in shells that aren't named, such as most elements' outer s, or in no orbital, as between the atoms.", "These states are calculated without spin–orbit coupling, which would split Bi 6p and In 5p.", "The remaining notes are on the crystal's structure and ground state.", "The gap of an oxide of Zn, Cd, In or tetravalent Sn in r²SCAN is often half the real one.", "With spin–orbit coupling a gap in r²SCAN is usually too narrow, so it needn't be nearer the real one than the gap without."], "structure": {"cell": {"a": 5.832, "c": 14.595}, "sites": [["Bi", "6c", 0, 0, 0.1367], ["In", "6c", 0, 0, 0.3568], ["O", "18f", 0.0425, 0.2968, 0.2491]], "relaxed_in": "r²SCAN", "starting_structure": "a calculated one from the Open Quantum Materials Database"}, "values": {"filled_shells": {"Bi 6s": {"electrons_per_atom": 1.8, "centre_eV": -8.41, "lower_mark_eV": -9.8, "upper_mark_eV": -0.5}, "Bi 6p": {"electrons_per_atom": 1.3, "centre_eV": -3.81, "lower_mark_eV": -5.4, "upper_mark_eV": -2.0}, "In 5s": {"electrons_per_atom": 0.6, "centre_eV": -5.21, "lower_mark_eV": -6.2, "upper_mark_eV": -3.4}, "In 5p": {"electrons_per_atom": 0.7, "centre_eV": -3.53, "lower_mark_eV": -5.5, "upper_mark_eV": -1.8}, "O 2p": {"electrons_per_atom": 5.0, "centre_eV": -2.65, "lower_mark_eV": -5.2, "upper_mark_eV": -0.8}}, "shares_within_0.3_eV_of_the_valence_band_top_percent": {"O 2p": 79, "Bi 6s": 15, "Bi 6p": 3, "In 5p": 1, "the rest": 2}, "shares_within_0.3_eV_of_the_conduction_band_bottom_percent": {"Bi 6p": 49, "O 2p": 16, "In 5s": 12, "Bi 6s": 7, "In 5p": 2, "the rest": 15}, "shares_of_the_highest_filled_state_percent": {"O 2p": 79, "Bi 6s": 12, "Bi 6p": 6, "the rest": 2}, "shares_of_the_lowest_empty_state_percent": {"Bi 6p": 51, "O 2p": 14, "In 5s": 12, "Bi 6s": 7, "In 5p": 1, "the rest": 16}}, "ground_state": {"method": "r²SCAN", "program": "our DFT code", "energy_above_hull_meV_per_atom": 81, "magnetic_order": "none"}, "notes_on_the_results": {"notes": ["The remaining notes are on the crystal's structure and ground state.", "Another structure of this formula, one from the Materials Project in space group Pna2_1, lies 52 meV per atom below the crystal."]}, "run_times": {"this_property": ["Our DFT code, r²SCAN single point with density of states (10 atoms, 6×6×6 k-mesh, 12×12×12 k-mesh for the density of states): 17 s on 16 vCPUs (AMD EPYC)."]}}